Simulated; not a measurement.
{"formula": "Lu2Sn2O7", "space_group": "Fd-3m", "property": "point defect", "of": {"defect": "interstitial H"}, "method": {"name": "HSE06 supercell at one k-point, with the atoms held where r²SCAN left them after a search in PBEsol, and corrected for its size", "program": "VASP 6.6.1, with our DFT code for the band gap and the permittivities, and pydefect 0.10.1 for the correction", "known_error": "Hydrogen's levels were 0.09 eV from measured ones on average in eight semiconductors, though in wide gaps it came out deep where a shallow state is also seen."}, "notes": ["Charges from +1 to −1 were calculated, in a supercell of 88 atoms whose images lie 10.3 Å apart. There, at one mean-value k-point, away from Γ, VASP relaxed twelve defect structures with PBEsol, and then, with r²SCAN, the best at each charge that the defect held. A relaxation stops, often at its first step in the second functional, once it is predicted to gain under 4 meV more in the first or 8 meV in the second, and that gain is counted. One that runs out of steps may have up to 50 meV left. The size correction (after Kumagai and Oba) uses a static permittivity of 21.", "Only its likeliest places were calculated, so a lower one may have been missed. Only the nearest neighbours are listed, so longer bonds may be left out.", "The remaining notes are on the crystal's structure and ground state.", "The gap in r²SCAN is typically 20 to 30% too narrow, by our tests."], "caution": "Some of these results are doubtful; see the notes after them.", "structure": {"origin_choice": 2, "cell": {"a": 10.3}, "sites": [["Lu", "16c", 0, 0, 0], ["Sn", "16d", 0.5, 0.5, 0.5], ["O", "8a", 0.125, 0.125, 0.125], ["O", "48f", 0.4098, 0.125, 0.125]], "relaxed_in": "r²SCAN", "starting_structure": "a calculated one from the Materials Project"}, "values": {"host_band_gap_eV": 4.42, "stable_charges": [1, -1], "transition_levels": [{"charges": "+1/-1", "above_valence_band_eV": 3.52, "below_conduction_band_eV": 0.89}]}, "ground_state": {"method": "r²SCAN", "program": "our DFT code", "energy_above_hull_meV_per_atom": 0, "magnetic_order": "none"}, "notes_on_the_results": {"notes": ["VASP then ran HSE06 on four of the defect's structures and on the perfect cell, with the atoms held. Those are the states that were stable in r²SCAN or might become so, and the hybrid hasn't tested any other charge. The valence-band top is the perfect cell's highest level, moved by r²SCAN's step from its k-point to the true top, and the gap of 4.4 eV is HSE06's by our DFT code. These values leave out spin–orbit coupling, which narrows the ground state's gap by 0.02 eV.", "As the Fermi level rises through the gap, the defect's charge goes from +1 to −1. (+1/−1) lies 3.52 eV above the valence-band top and 0.89 eV below the conduction-band bottom. It takes more than one electron at once (negative U), and there the charge 0 lies 0.88 eV higher by a hydrogen-like estimate.", "Counting from the valence-band top, the study from r²SCAN's energies, in the same gap, has (+1/−1) at 3.37 eV.", "At a charge of +1, it has 1 O at 0.99 Å. At a charge of −1, it has 4 Sn at 2.14 Å and 6 O at 2.35 Å.", "HSE06 often makes so wide a gap too narrow, by a few tenths of an eV or, in the widest, by over 2 eV, so levels may lie further from one edge or both than is given, and one just inside the true gap may be missed."]}, "run_times": {"this_property": ["Our DFT code, r²SCAN single point (22 atoms, 4×4×4 k-mesh): 11 s on 4 vCPUs (AMD EPYC).", "Our DFT code, HSE06 single point (22 atoms, 3×3×3 k-mesh): 21 s on 16 vCPUs (AMD EPYC).", "Our DFT code, r²SCAN single point with band energies (22 atoms, 4×4×4 k-mesh, bands at 4 k-points): 11 s on 4 vCPUs (AMD EPYC).", "Our DFT code, r²SCAN DFPT Γ-point phonons, permittivity and Born charges with their ground state (22 atoms, 4×4×4 k-mesh, further k-points of its own for the field's response): 65 s on 16 vCPUs (AMD EPYC).", "pydefect, finite-size charge corrections, 18 runs: 2 to 6 s each on 4 vCPUs, summing to 49 s.", "Its runs, timed or not, include those on the perfect crystal, and the semilocal search for the defect's structures."]}}